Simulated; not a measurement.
{"material": "amorphous Ho₂Ti₂O₇ on 4H-SiC", "family": "amorphous insulators on GaN and silicon carbide", "design": {"channel": "4H-SiC", "host": "Ti", "guest": "Ho", "share": 0.5, "nitrogen": 0}, "what": "one periodic stack of amorphous Ho₂Ti₂O₇ and 4H-SiC(0001), with two interfaces", "formula": "Ho18Ti18C120H24O75Si120", "method": "Quenched from the melt with the learned potential PET-MAD, and partly relaxed in r²SCAN (our DFT code) with the channel's inner planes held. The barriers use this stack's line-up, HSE06 edges for the channel, and dielectric-dependent PBE0 edges for the vibrating glass. The channel is two mirrored halves, whose backs are capped with hydrogen and face each other across a gap.", "check_against_measurements": {"summary": "Barriers for holes were compared with 18 photoemission values from three groups, mostly of simple oxides on GaN. A change of insulator within one group's values was 0.63 eV off, against 1.03 eV for predicting no change, but among the metal oxides alone it was hardly better than predicting no change. Barriers for electrons failed the same check (1.6 eV off, no better than no change), and oxynitrides, the interface's own dipole and the other properties are unchecked.", "properties": {"barrier for holes": {"bar": "missed, with an error in a change of 0.63 eV, where 0.5 was allowed and predicting no change gives 1.03", "least_change_taken_as_resolved": "0.65 eV"}}, "failed": {"barrier for electrons": "an error in a change of 1.63 eV, against a bar of 0.50 and 1.60 for predicting no change"}}, "known_limit": "Against 12 measured cases on GaN and SiC, ten of this method's conduction edges were within about 0.8 eV, as often high as low. MgO's was about 3 eV too low, and that of an oxide of Al and Ti 1.5 eV too high. So a change in the barrier for electrons between insulators was no better than predicting none. Where our DFT code holds a lanthanide's 4f shell in the core, it uses pslibrary's PAW files with an added f projector. That projector was set by agreement with VASP, so a repeat in VASP isn't wholly independent.", "caveats": ["The learned potential treated Ho as Y. DFT has Ho with its 4f shell in the core, so the edges leave out any 4f levels.", "By our own rule, a cell is partly crystallised if its cations' strongest Bragg peak is over half a perfect crystal's. Glassy ones have 0.15 to 0.4 of it, and some lie between.", "The hybrid's gaps of these glasses can miss those of real films by about 2 eV either way. Silica's is 9.9 eV against a measured 8.9 (Afanas'ev and Stesmans, 2000), and MgO's barriers on GaN are 2.3 eV for holes and 0.1 for electrons, against a measured 1.2 and 2.8 (Supardan and colleagues, 2019)."], "quench_ps": 13.8, "partly_crystallised": false, "strongest_bragg_peak_of_the_cations": 0.255, "barriers_ev": {"electrons": 0.04, "holes": 2.029}, "r2scan_gap_at_one_k_point_ev": 1.664, "largest_force_left_ev_angstrom": 0.097, "structure_from_learned_potential": {"lattice_angstrom": [[9.228, 5.328, 0.0], [-9.228, 5.328, 0.0], [0.0, 0.0, 44.311]], "sites_fractional": [["Si", 0.0021, 0.5075, 0.6176], ["Si", 0.1673, 0.8353, 0.6177], ["Si", 0.0004, 0.003, 0.6187], ["Si", 0.168, 0.3372, 0.6183], ["Si", 0.3335, 0.673, 0.6191], ["Si", 0.3387, 0.171, 0.6182], ["Si", 0.501, 0.5041, 0.6229], ["Si", 0.6665, 0.8364, 0.619], ["Si", 0.5008, 0.0017, 0.6176], ["Si", 0.6669, 0.3333, 0.6185], ["Si", 0.8342, 0.6673, 0.6191], ["Si", 0.8308, 0.1631, 0.6174], ["C", 0.1681, 0.6701, 0.6033], ["C", 0.3342, 0.0016, 0.6041], ["C", 0.169, 0.1695, 0.6048], ["C", 0.3354, 0.5047, 0.6061], ["C", 0.5012, 0.8357, 0.6041], ["C", 0.5029, 0.3396, 0.605], ["C", 0.6668, 0.6684, 0.6062], ["C", 0.8335, 0.9997, 0.6037], ["C", 0.6666, 0.1669, 0.6036], ["C", 0.8327, 0.5013, 0.6042], ["C", 0.0001, 0.8353, 0.6048], ["C", 0.9988, 0.3351, 0.605], ["Si", 0.1671, 0.6672, 0.5613], ["Si", 0.3335, 0.0002, 0.5615], ["Si", 0.1672, 0.1672, 0.5619], ["Si", 0.3342, 0.5009, 0.5626], ["Si", 0.5002, 0.8336, 0.5616], ["Si", 0.5006, 0.3353, 0.5622], ["Si", 0.6662, 0.6664, 0.5626], ["Si", 0.8331, 0.9995, 0.5614], ["Si", 0.6664, 0.1665, 0.5613], ["Si", 0.8328, 0.5002, 0.5617], ["Si", 0.9997, 0.8336, 0.5619], ["Si", 0.9997, 0.3336, 0.5618], ["C", 0.1667, 0.5, 0.5476], ["C", 0.3333, 0.8333, 0.5476], ["C", 0.1667, 1.0, 0.5476], ["C", 0.3333, 0.3333, 0.5476], ["C", 0.5, 0.6667, 0.5476], ["C", 0.5, 0.1667, 0.5476], ["C", 0.6667, 0.5, 0.5476], ["C", 0.8333, 0.8333, 0.5476], ["C", 0.6667, 1.0, 0.5476], ["C", 0.8333, 0.3333, 0.5476], ["C", 0.0, 0.6667, 0.5476], ["C", 0.0, 0.1667, 0.5476], ["Si", 0.1667, 0.5, 0.5048], ["Si", 0.3333, 0.8333, 0.5048], ["Si", 0.1667, 1.0, 0.5048], ["Si", 0.3333, 0.3333, 0.5048], ["Si", 0.5, 0.6667, 0.5048], ["Si", 0.5, 0.1667, 0.5048], ["Si", 0.6667, 0.5, 0.5048], ["Si", 0.8333, 0.8333, 0.5048], ["Si", 0.6667, 1.0, 0.5048], ["Si", 0.8333, 0.3333, 0.5048], ["Si", 0.0, 0.6667, 0.5048], ["Si", 0.0, 0.1667, 0.5048], ["C", 0.1667, 0.6667, 0.4906], ["C", 0.3333, 0.0, 0.4906], ["C", 0.1667, 0.1667, 0.4906], ["C", 0.3333, 0.5, 0.4906], ["C", 0.5, 0.8333, 0.4906], ["C", 0.5, 0.3333, 0.4906], ["C", 0.6667, 0.6667, 0.4906], ["C", 0.8333, 0.0, 0.4906], ["C", 0.6667, 0.1667, 0.4906], ["C", 0.8333, 0.5, 0.4906], ["C", 0.0, 0.8333, 0.4906], ["C", 0.0, 0.3333, 0.4906], ["Si", 0.1667, 0.6667, 0.448], ["Si", 0.3333, 0.0, 0.448], ["Si", 0.1667, 0.1667, 0.448], ["Si", 0.3333, 0.5, 0.448], ["Si", 0.5, 0.8333, 0.448], ["Si", 0.5, 0.3333, 0.448], ["Si", 0.6667, 0.6667, 0.448], ["Si", 0.8333, 0.0, 0.448], ["Si", 0.6667, 0.1667, 0.448], ["Si", 0.8333, 0.5, 0.448], ["Si", 0.0, 0.8333, 0.448], ["Si", 0.0, 0.3333, 0.448], ["C", 1.0, 0.5, 0.4339], ["C", 0.1667, 0.8333, 0.4339], ["C", 0.0, 0.0, 0.4339], ["C", 0.1667, 0.3333, 0.4339], ["C", 0.3333, 0.6667, 0.4339], ["C", 0.3333, 0.1667, 0.4339], ["C", 0.5, 0.5, 0.4339], ["C", 0.6667, 0.8333, 0.4339], ["C", 0.5, 1.0, 0.4339], ["C", 0.6667, 0.3333, 0.4339], ["C", 0.8333, 0.6667, 0.4339], ["C", 0.8333, 0.1667, 0.4339], ["Si", 1.0, 0.5, 0.3912], ["Si", 0.1667, 0.8333, 0.3912], ["Si", 0.0, 0.0, 0.3912], ["Si", 0.1667, 0.3333, 0.3912], ["Si", 0.3333, 0.6667, 0.3912], ["Si", 0.3333, 0.1667, 0.3912], ["Si", 0.5, 0.5, 0.3912], ["Si", 0.6667, 0.8333, 0.3912], ["Si", 0.5, 1.0, 0.3912], ["Si", 0.6667, 0.3333, 0.3912], ["Si", 0.8333, 0.6667, 0.3912], ["Si", 0.8333, 0.1667, 0.3912], ["C", 0.1667, 0.6667, 0.3769], ["C", 0.3333, 0.0, 0.3769], ["C", 0.1667, 0.1667, 0.3769], ["C", 0.3333, 0.5, 0.3769], ["C", 0.5, 0.8333, 0.3769], ["C", 0.5, 0.3333, 0.3769], ["C", 0.6667, 0.6667, 0.3769], ["C", 0.8333, 0.0, 0.3769], ["C", 0.6667, 0.1667, 0.3769], ["C", 0.8333, 0.5, 0.3769], ["C", 0.0, 0.8333, 0.3769], ["C", 0.0, 0.3333, 0.3769], ["H", 0.1667, 0.6667, 0.3528], ["H", 0.3333, 0.0, 0.3528], ["H", 0.1667, 0.1667, 0.3528], ["H", 0.3333, 0.5, 0.3528], ["H", 0.5, 0.8333, 0.3528], ["H", 0.5, 0.3333, 0.3528], ["H", 0.6667, 0.6667, 0.3528], ["H", 0.8333, 0.0, 0.3528], ["H", 0.6667, 0.1667, 0.3528], ["H", 0.8333, 0.5, 0.3528], ["H", 0.0, 0.8333, 0.3528], ["H", 0.0, 0.3333, 0.3528], ["Si", 0.0011, 0.5023, 0.9999], ["Si", 0.161, 0.8313, 0.9988], ["Si", 0.996, 0.0011, 0.9991], ["Si", 0.1609, 0.3328, 0.9984], ["Si", 0.3336, 0.6703, 0.9996], ["Si", 0.3308, 0.1681, 0.999], ["Si", 0.4983, 0.498, 0.0], ["Si", 0.6674, 0.8343, 0.9994], ["Si", 0.4961, 0.0001, 0.9988], ["Si", 0.6641, 0.3341, 0.0003], ["Si", 0.8288, 0.6604, 0.0009], ["Si", 0.8333, 0.172, 0.0009], ["C", 0.1662, 0.6686, 0.0139], ["C", 0.3286, 0.9982, 0.013], ["C", 0.1638, 0.1682, 0.0132], ["C", 0.3307, 0.5001, 0.0123], ["C", 0.4995, 0.8347, 0.0136], ["C", 0.4975, 0.3327, 0.0147], ["C", 0.6646, 0.6658, 0.0142], ["C", 0.8319, 0.0032, 0.0142], ["C", 0.6632, 0.1663, 0.0137], ["C", 0.8335, 0.4979, 0.0147], ["C", 0.9962, 0.8321, 0.0133], ["C", 0.9996, 0.3363, 0.0145], ["Si", 0.1667, 0.6673, 0.0567], ["Si", 0.3323, 0.9994, 0.0562], ["Si", 0.1661, 0.1672, 0.0562], ["Si", 0.3327, 0.4998, 0.0561], ["Si", 0.4999, 0.8337, 0.0564], ["Si", 0.4995, 0.3331, 0.0568], ["Si", 0.6663, 0.6665, 0.0567], ["Si", 0.8332, 0.0006, 0.0567], ["Si", 0.6658, 0.1664, 0.0566], ["Si", 0.8335, 0.4994, 0.057], ["Si", 0.9997, 0.8333, 0.0564], ["Si", 0.0001, 0.3338, 0.0569], ["C", 0.1667, 0.5, 0.0709], ["C", 0.3333, 0.8333, 0.0709], ["C", 0.1667, 1.0, 0.0709], ["C", 0.3333, 0.3333, 0.0709], ["C", 0.5, 0.6667, 0.0709], ["C", 0.5, 0.1667, 0.0709], ["C", 0.6667, 0.5, 0.0709], ["C", 0.8333, 0.8333, 0.0709], ["C", 0.6667, 1.0, 0.0709], ["C", 0.8333, 0.3333, 0.0709], ["C", 0.0, 0.6667, 0.0709], ["C", 0.0, 0.1667, 0.0709], ["Si", 0.1667, 0.5, 0.1136], ["Si", 0.3333, 0.8333, 0.1136], ["Si", 0.1667, 1.0, 0.1136], ["Si", 0.3333, 0.3333, 0.1136], ["Si", 0.5, 0.6667, 0.1136], ["Si", 0.5, 0.1667, 0.1136], ["Si", 0.6667, 0.5, 0.1136], ["Si", 0.8333, 0.8333, 0.1136], ["Si", 0.6667, 1.0, 0.1136], ["Si", 0.8333, 0.3333, 0.1136], ["Si", 0.0, 0.6667, 0.1136], ["Si", 0.0, 0.1667, 0.1136], ["C", 0.1667, 0.6667, 0.1279], ["C", 0.3333, 0.0, 0.1279], ["C", 0.1667, 0.1667, 0.1279], ["C", 0.3333, 0.5, 0.1279], ["C", 0.5, 0.8333, 0.1279], ["C", 0.5, 0.3333, 0.1279], ["C", 0.6667, 0.6667, 0.1279], ["C", 0.8333, 0.0, 0.1279], ["C", 0.6667, 0.1667, 0.1279], ["C", 0.8333, 0.5, 0.1279], ["C", 0.0, 0.8333, 0.1279], ["C", 0.0, 0.3333, 0.1279], ["Si", 0.1667, 0.6667, 0.1705], ["Si", 0.3333, 0.0, 0.1705], ["Si", 0.1667, 0.1667, 0.1705], ["Si", 0.3333, 0.5, 0.1705], ["Si", 0.5, 0.8333, 0.1705], ["Si", 0.5, 0.3333, 0.1705], ["Si", 0.6667, 0.6667, 0.1705], ["Si", 0.8333, 0.0, 0.1705], ["Si", 0.6667, 0.1667, 0.1705], ["Si", 0.8333, 0.5, 0.1705], ["Si", 0.0, 0.8333, 0.1705], ["Si", 0.0, 0.3333, 0.1705], ["C", 1.0, 0.5, 0.1846], ["C", 0.1667, 0.8333, 0.1846], ["C", 0.0, 0.0, 0.1846], ["C", 0.1667, 0.3333, 0.1846], ["C", 0.3333, 0.6667, 0.1846], ["C", 0.3333, 0.1667, 0.1846], ["C", 0.5, 0.5, 0.1846], ["C", 0.6667, 0.8333, 0.1846], ["C", 0.5, 1.0, 0.1846], ["C", 0.6667, 0.3333, 0.1846], ["C", 0.8333, 0.6667, 0.1846], ["C", 0.8333, 0.1667, 0.1846], ["Si", 1.0, 0.5, 0.2273], ["Si", 0.1667, 0.8333, 0.2273], ["Si", 0.0, 0.0, 0.2273], ["Si", 0.1667, 0.3333, 0.2273], ["Si", 0.3333, 0.6667, 0.2273], ["Si", 0.3333, 0.1667, 0.2273], ["Si", 0.5, 0.5, 0.2273], ["Si", 0.6667, 0.8333, 0.2273], ["Si", 0.5, 1.0, 0.2273], ["Si", 0.6667, 0.3333, 0.2273], ["Si", 0.8333, 0.6667, 0.2273], ["Si", 0.8333, 0.1667, 0.2273], ["C", 0.1667, 0.6667, 0.2415], ["C", 0.3333, 0.0, 0.2415], ["C", 0.1667, 0.1667, 0.2415], ["C", 0.3333, 0.5, 0.2415], ["C", 0.5, 0.8333, 0.2415], ["C", 0.5, 0.3333, 0.2415], ["C", 0.6667, 0.6667, 0.2415], ["C", 0.8333, 0.0, 0.2415], ["C", 0.6667, 0.1667, 0.2415], ["C", 0.8333, 0.5, 0.2415], ["C", 0.0, 0.8333, 0.2415], ["C", 0.0, 0.3333, 0.2415], ["H", 0.1667, 0.6667, 0.2657], ["H", 0.3333, 0.0, 0.2657], ["H", 0.1667, 0.1667, 0.2657], ["H", 0.3333, 0.5, 0.2657], ["H", 0.5, 0.8333, 0.2657], ["H", 0.5, 0.3333, 0.2657], ["H", 0.6667, 0.6667, 0.2657], ["H", 0.8333, 0.0, 0.2657], ["H", 0.6667, 0.1667, 0.2657], ["H", 0.8333, 0.5, 0.2657], ["H", 0.0, 0.8333, 0.2657], ["H", 0.0, 0.3333, 0.2657], ["O", 0.176, 0.724, 0.7061], ["Ho", 0.1372, 0.133, 0.8045], ["O", 0.2859, 0.626, 0.8517], ["O", 0.6682, 0.3154, 0.6551], ["Ti", 0.6959, 0.2713, 0.8865], ["Ti", 0.2974, 0.6796, 0.8108], ["O", 0.5551, 0.6646, 0.7217], ["O", 0.1451, 0.8112, 0.9603], ["Ti", 0.6626, 0.9963, 0.6847], ["O", 0.3541, 0.3363, 0.8169], ["O", 0.131, 0.5148, 0.9114], ["O", 0.9851, 0.8274, 0.7027], ["Ti", 0.3262, 0.8353, 0.6817], ["O", 0.6368, 0.2417, 0.7849], ["Ho", 0.4871, 0.0145, 0.7854], ["O", 0.7514, 0.608, 0.7376], ["O", 0.6939, 0.3807, 0.8518], ["Ho", 0.4687, 0.9186, 0.8681], ["Ho", 0.9366, 0.8203, 0.9336], ["O", 0.4849, 0.857, 0.7052], ["O", 0.3504, 0.0142, 0.7032], ["O", 0.6635, 0.1577, 0.7039], ["O", 0.5075, 0.8854, 0.8211], ["Ho", 0.3935, 0.4334, 0.7061], ["O", 0.4368, 0.6418, 0.7872], ["O", 0.8225, 0.1473, 0.6547], ["Ti", 0.8708, 0.1114, 0.8479], ["O", 0.0169, 0.6257, 0.8612], ["O", 0.2873, 0.5654, 0.7319], ["O", 0.5688, 0.3407, 0.9072], ["O", 0.5705, 0.0896, 0.9047], ["Ti", 0.4928, 0.1772, 0.6824], ["O", 0.1252, 0.5363, 0.7984], ["Ho", 0.3727, 0.074, 0.9259], ["O", 0.3325, 0.17, 0.9629], ["O", 0.5053, 0.4912, 0.9628], ["Ti", 0.4558, 0.7331, 0.7404], ["O", 0.5963, 0.8441, 0.8962], ["O", 0.8975, 0.3427, 0.7579], ["O", 0.6733, 0.8408, 0.9632], ["Ti", 0.6388, 0.4808, 0.9401], ["O", 0.53, 0.3225, 0.7076], ["Ho", 0.1328, 0.8843, 0.8654], ["O", 0.363, 0.0828, 0.8673], ["Ti", 0.0057, 0.6864, 0.684], ["O", 0.8405, 0.1942, 0.9634], ["Ti", 0.1018, 0.5189, 0.8688], ["O", 0.0456, 0.7754, 0.7585], ["Ho", 0.8732, 0.1119, 0.7501], ["O", 0.4966, 0.0029, 0.9617], ["O", 0.0597, 0.1174, 0.8552], ["O", 0.4625, 0.4059, 0.7568], ["Ti", 0.1576, 0.8483, 0.7934], ["O", 0.6077, 0.9267, 0.7621], ["O", 0.0184, 0.5095, 0.9621], ["Ho", 0.7516, 0.7522, 0.6928], ["O", 0.1335, 0.3326, 0.9614], ["O", 0.5007, 0.0023, 0.6554], ["Ti", 0.6911, 0.7486, 0.8824], ["O", 0.8448, 0.6684, 0.6564], ["O", 0.2823, 0.3148, 0.8933], ["O", 0.2969, 0.7859, 0.7717], ["O", 0.3321, 0.6992, 0.6553], ["O", 0.161, 0.3343, 0.6556], ["Ho", 0.8119, 0.6089, 0.8409], ["Ho", 0.1639, 0.0026, 0.7306], ["O", 0.848, 0.352, 0.9093], ["O", 0.3269, 0.6823, 0.9619], ["O", 0.0029, 0.5265, 0.6543], ["O", 0.6653, 0.8479, 0.6562], ["O", 0.1346, 0.0059, 0.9083], ["O", 0.8834, 0.1282, 0.8064], ["O", 0.2064, 0.1961, 0.703], ["Ho", 0.6917, 0.3772, 0.7448], ["O", 0.2656, 0.8187, 0.9059], ["Ho", 0.09, 0.5713, 0.7483], ["O", 0.9972, 0.0143, 0.6555], ["Ho", 0.6711, 0.8383, 0.8028], ["O", 0.819, 0.6371, 0.964], ["O", 0.9845, 0.9919, 0.9628], ["Ho", 0.8627, 0.3528, 0.8071], ["O", 0.2723, 0.0335, 0.7802], ["Ti", 0.8422, 0.7036, 0.7698], ["O", 0.9941, 0.3468, 0.8501], ["O", 0.2506, 0.8289, 0.8273], ["Ho", 0.8649, 0.3399, 0.6829], ["Ho", 0.6764, 0.0028, 0.935], ["O", 0.787, 0.9701, 0.7071], ["O", 0.6721, 0.6226, 0.7998], ["Ti", 0.9931, 0.3359, 0.9371], ["Ti", 0.1132, 0.161, 0.8955], ["O", 0.7174, 0.1405, 0.8568], ["O", 0.6642, 0.3493, 0.9636], ["O", 0.91, 0.5261, 0.7107], ["O", 0.9571, 0.176, 0.9101], ["O", 0.9822, 0.25, 0.7073], ["O", 0.1682, 0.8292, 0.6549], ["O", 0.6991, 0.6544, 0.9172], ["O", 0.3624, 0.1755, 0.6545], ["O", 0.7692, 0.9118, 0.8487], ["Ti", 0.0596, 0.1782, 0.6806], ["Ti", 0.195, 0.6823, 0.9374], ["O", 0.0809, 0.1261, 0.7591], ["O", 0.8717, 0.5612, 0.7942], ["O", 0.5023, 0.5124, 0.6599], ["O", 0.0386, 0.8848, 0.8177], ["Ti", 0.4738, 0.4859, 0.7911], ["Ho", 0.4512, 0.3326, 0.8632], ["O", 0.5985, 0.5938, 0.8583], ["O", 0.8922, 0.7894, 0.879], ["O", 0.836, 0.8704, 0.7686]]}, "structure_after_r2scan": {"lattice_angstrom": [[9.228, 5.328, 0.0], [-9.228, 5.328, 0.0], [0.0, 0.0, 44.311]], "sites_fractional": [["Si", 0.0026, 0.5063, 0.6173], ["Si", 0.167, 0.8334, 0.6178], ["Si", 0.0005, 0.0005, 0.6186], ["Si", 0.1676, 0.3348, 0.6189], ["Si", 0.3336, 0.6709, 0.619], ["Si", 0.3394, 0.1697, 0.6183], ["Si", 0.5021, 0.5026, 0.6233], ["Si", 0.6667, 0.834, 0.6188], ["Si", 0.5007, 0.9997, 0.6175], ["Si", 0.6682, 0.3316, 0.6186], ["Si", 0.8347, 0.6653, 0.619], ["Si", 0.829, 0.1593, 0.6171], ["C", 0.1685, 0.6688, 0.6033], ["C", 0.3339, 0.0001, 0.6043], ["C", 0.1693, 0.1681, 0.6051], ["C", 0.3351, 0.5023, 0.6066], ["C", 0.5014, 0.8339, 0.6042], ["C", 0.5037, 0.3381, 0.6053], ["C", 0.6672, 0.6667, 0.6062], ["C", 0.8338, 0.9975, 0.6036], ["C", 0.6662, 0.1651, 0.6035], ["C", 0.833, 0.4997, 0.6041], ["C", 0.0004, 0.8336, 0.6049], ["C", 0.9986, 0.333, 0.6055], ["Si", 0.1671, 0.6671, 0.5613], ["Si", 0.3334, 0.9998, 0.5616], ["Si", 0.1674, 0.167, 0.562], ["Si", 0.3341, 0.5004, 0.5627], ["Si", 0.5003, 0.8333, 0.5617], ["Si", 0.501, 0.3351, 0.5624], ["Si", 0.6663, 0.6661, 0.5626], ["Si", 0.8331, 0.999, 0.5614], ["Si", 0.6662, 0.1662, 0.5613], ["Si", 0.8327, 0.4998, 0.5617], ["Si", 0.9998, 0.8333, 0.5619], ["Si", 0.9996, 0.3332, 0.5619], ["C", 0.1667, 0.5, 0.5476], ["C", 0.3333, 0.8333, 0.5476], ["C", 0.1667, 1.0, 0.5476], ["C", 0.3333, 0.3333, 0.5476], ["C", 0.5, 0.6667, 0.5476], ["C", 0.5, 0.1667, 0.5476], ["C", 0.6667, 0.5, 0.5476], ["C", 0.8333, 0.8333, 0.5476], ["C", 0.6667, 1.0, 0.5476], ["C", 0.8333, 0.3333, 0.5476], ["C", 0.0, 0.6667, 0.5476], ["C", 0.0, 0.1667, 0.5476], ["Si", 0.1667, 0.5, 0.5048], ["Si", 0.3333, 0.8333, 0.5048], ["Si", 0.1667, 1.0, 0.5048], ["Si", 0.3333, 0.3333, 0.5048], ["Si", 0.5, 0.6667, 0.5048], ["Si", 0.5, 0.1667, 0.5048], ["Si", 0.6667, 0.5, 0.5048], ["Si", 0.8333, 0.8333, 0.5048], ["Si", 0.6667, 1.0, 0.5048], ["Si", 0.8333, 0.3333, 0.5048], ["Si", 0.0, 0.6667, 0.5048], ["Si", 0.0, 0.1667, 0.5048], ["C", 0.1667, 0.6667, 0.4906], ["C", 0.3333, 0.0, 0.4906], ["C", 0.1667, 0.1667, 0.4906], ["C", 0.3333, 0.5, 0.4906], ["C", 0.5, 0.8333, 0.4906], ["C", 0.5, 0.3333, 0.4906], ["C", 0.6667, 0.6667, 0.4906], ["C", 0.8333, 0.0, 0.4906], ["C", 0.6667, 0.1667, 0.4906], ["C", 0.8333, 0.5, 0.4906], ["C", 0.0, 0.8333, 0.4906], ["C", 0.0, 0.3333, 0.4906], ["Si", 0.1667, 0.6667, 0.448], ["Si", 0.3333, 0.0, 0.448], ["Si", 0.1667, 0.1667, 0.448], ["Si", 0.3333, 0.5, 0.448], ["Si", 0.5, 0.8333, 0.448], ["Si", 0.5, 0.3333, 0.448], ["Si", 0.6667, 0.6667, 0.448], ["Si", 0.8333, 0.0, 0.448], ["Si", 0.6667, 0.1667, 0.448], ["Si", 0.8333, 0.5, 0.448], ["Si", 0.0, 0.8333, 0.448], ["Si", 0.0, 0.3333, 0.448], ["C", 1.0, 0.5, 0.4339], ["C", 0.1667, 0.8333, 0.4339], ["C", 0.0, 0.0, 0.4339], ["C", 0.1667, 0.3333, 0.4339], ["C", 0.3333, 0.6667, 0.4339], ["C", 0.3333, 0.1667, 0.4339], ["C", 0.5, 0.5, 0.4339], ["C", 0.6667, 0.8333, 0.4339], ["C", 0.5, 1.0, 0.4339], ["C", 0.6667, 0.3333, 0.4339], ["C", 0.8333, 0.6667, 0.4339], ["C", 0.8333, 0.1667, 0.4339], ["Si", 1.0, 0.5, 0.3912], ["Si", 0.1667, 0.8333, 0.3912], ["Si", 0.0, 0.0, 0.3912], ["Si", 0.1667, 0.3333, 0.3912], ["Si", 0.3333, 0.6667, 0.3912], ["Si", 0.3333, 0.1667, 0.3912], ["Si", 0.5, 0.5, 0.3912], ["Si", 0.6667, 0.8333, 0.3912], ["Si", 0.5, 1.0, 0.3912], ["Si", 0.6667, 0.3333, 0.3912], ["Si", 0.8333, 0.6667, 0.3912], ["Si", 0.8333, 0.1667, 0.3912], ["C", 0.1667, 0.6667, 0.3769], ["C", 0.3333, 0.0, 0.3769], ["C", 0.1667, 0.1667, 0.3769], ["C", 0.3333, 0.5, 0.3769], ["C", 0.5, 0.8333, 0.3769], ["C", 0.5, 0.3333, 0.3769], ["C", 0.6667, 0.6667, 0.3769], ["C", 0.8333, 0.0, 0.3769], ["C", 0.6667, 0.1667, 0.3769], ["C", 0.8333, 0.5, 0.3769], ["C", 0.0, 0.8333, 0.3769], ["C", 0.0, 0.3333, 0.3769], ["H", 0.1667, 0.6667, 0.3528], ["H", 0.3333, 0.0, 0.3528], ["H", 0.1667, 0.1667, 0.3528], ["H", 0.3333, 0.5, 0.3528], ["H", 0.5, 0.8333, 0.3528], ["H", 0.5, 0.3333, 0.3528], ["H", 0.6667, 0.6667, 0.3528], ["H", 0.8333, 0.0, 0.3528], ["H", 0.6667, 0.1667, 0.3528], ["H", 0.8333, 0.5, 0.3528], ["H", 0.0, 0.8333, 0.3528], ["H", 0.0, 0.3333, 0.3528], ["Si", 0.0017, 0.5005, 0.9998], ["Si", 0.1629, 0.8298, 0.9988], ["Si", 0.9957, 0.9976, 0.9988], ["Si", 0.1626, 0.3308, 0.9992], ["Si", 0.3343, 0.668, 0.0001], ["Si", 0.3317, 0.1655, 0.9988], ["Si", 0.4995, 0.4967, 0.0001], ["Si", 0.6666, 0.8322, 0.9998], ["Si", 0.4974, 0.9975, 0.9993], ["Si", 0.6651, 0.3329, 0.0004], ["Si", 0.8297, 0.6593, 0.001], ["Si", 0.8342, 0.1693, 0.0008], ["C", 0.1667, 0.6667, 0.0139], ["C", 0.33, 0.9968, 0.013], ["C", 0.1644, 0.1652, 0.013], ["C", 0.3319, 0.4986, 0.0125], ["C", 0.4994, 0.8324, 0.014], ["C", 0.4978, 0.3309, 0.0146], ["C", 0.6654, 0.6645, 0.0141], ["C", 0.8325, 0.0009, 0.0141], ["C", 0.6645, 0.1651, 0.0136], ["C", 0.8344, 0.4967, 0.0146], ["C", 0.9975, 0.8304, 0.0132], ["C", 1.0, 0.3345, 0.0145], ["Si", 0.1666, 0.667, 0.0567], ["Si", 0.3324, 0.999, 0.0562], ["Si", 0.1661, 0.1664, 0.0561], ["Si", 0.3331, 0.4995, 0.0563], ["Si", 0.4998, 0.8333, 0.0566], ["Si", 0.4995, 0.3327, 0.0567], ["Si", 0.6664, 0.6663, 0.0567], ["Si", 0.8333, 0.0004, 0.0566], ["Si", 0.666, 0.1662, 0.0565], ["Si", 0.8337, 0.4992, 0.057], ["Si", 0.9998, 0.833, 0.0564], ["Si", 0.9999, 0.3335, 0.0569], ["C", 0.1667, 0.5, 0.0709], ["C", 0.3333, 0.8333, 0.0709], ["C", 0.1667, 1.0, 0.0709], ["C", 0.3333, 0.3333, 0.0709], ["C", 0.5, 0.6667, 0.0709], ["C", 0.5, 0.1667, 0.0709], ["C", 0.6667, 0.5, 0.0709], ["C", 0.8333, 0.8333, 0.0709], ["C", 0.6667, 1.0, 0.0709], ["C", 0.8333, 0.3333, 0.0709], ["C", 0.0, 0.6667, 0.0709], ["C", 0.0, 0.1667, 0.0709], ["Si", 0.1667, 0.5, 0.1136], ["Si", 0.3333, 0.8333, 0.1136], ["Si", 0.1667, 1.0, 0.1136], ["Si", 0.3333, 0.3333, 0.1136], ["Si", 0.5, 0.6667, 0.1136], ["Si", 0.5, 0.1667, 0.1136], ["Si", 0.6667, 0.5, 0.1136], ["Si", 0.8333, 0.8333, 0.1136], ["Si", 0.6667, 1.0, 0.1136], ["Si", 0.8333, 0.3333, 0.1136], ["Si", 0.0, 0.6667, 0.1136], ["Si", 0.0, 0.1667, 0.1136], ["C", 0.1667, 0.6667, 0.1279], ["C", 0.3333, 0.0, 0.1279], ["C", 0.1667, 0.1667, 0.1279], ["C", 0.3333, 0.5, 0.1279], ["C", 0.5, 0.8333, 0.1279], ["C", 0.5, 0.3333, 0.1279], ["C", 0.6667, 0.6667, 0.1279], ["C", 0.8333, 0.0, 0.1279], ["C", 0.6667, 0.1667, 0.1279], ["C", 0.8333, 0.5, 0.1279], ["C", 0.0, 0.8333, 0.1279], ["C", 0.0, 0.3333, 0.1279], ["Si", 0.1667, 0.6667, 0.1705], ["Si", 0.3333, 0.0, 0.1705], ["Si", 0.1667, 0.1667, 0.1705], ["Si", 0.3333, 0.5, 0.1705], ["Si", 0.5, 0.8333, 0.1705], ["Si", 0.5, 0.3333, 0.1705], ["Si", 0.6667, 0.6667, 0.1705], ["Si", 0.8333, 0.0, 0.1705], ["Si", 0.6667, 0.1667, 0.1705], ["Si", 0.8333, 0.5, 0.1705], ["Si", 0.0, 0.8333, 0.1705], ["Si", 0.0, 0.3333, 0.1705], ["C", 1.0, 0.5, 0.1846], ["C", 0.1667, 0.8333, 0.1846], ["C", 0.0, 0.0, 0.1846], ["C", 0.1667, 0.3333, 0.1846], ["C", 0.3333, 0.6667, 0.1846], ["C", 0.3333, 0.1667, 0.1846], ["C", 0.5, 0.5, 0.1846], ["C", 0.6667, 0.8333, 0.1846], ["C", 0.5, 1.0, 0.1846], ["C", 0.6667, 0.3333, 0.1846], ["C", 0.8333, 0.6667, 0.1846], ["C", 0.8333, 0.1667, 0.1846], ["Si", 1.0, 0.5, 0.2273], ["Si", 0.1667, 0.8333, 0.2273], ["Si", 0.0, 0.0, 0.2273], ["Si", 0.1667, 0.3333, 0.2273], ["Si", 0.3333, 0.6667, 0.2273], ["Si", 0.3333, 0.1667, 0.2273], ["Si", 0.5, 0.5, 0.2273], ["Si", 0.6667, 0.8333, 0.2273], ["Si", 0.5, 1.0, 0.2273], ["Si", 0.6667, 0.3333, 0.2273], ["Si", 0.8333, 0.6667, 0.2273], ["Si", 0.8333, 0.1667, 0.2273], ["C", 0.1667, 0.6667, 0.2415], ["C", 0.3333, 0.0, 0.2415], ["C", 0.1667, 0.1667, 0.2415], ["C", 0.3333, 0.5, 0.2415], ["C", 0.5, 0.8333, 0.2415], ["C", 0.5, 0.3333, 0.2415], ["C", 0.6667, 0.6667, 0.2415], ["C", 0.8333, 0.0, 0.2415], ["C", 0.6667, 0.1667, 0.2415], ["C", 0.8333, 0.5, 0.2415], ["C", 0.0, 0.8333, 0.2415], ["C", 0.0, 0.3333, 0.2415], ["H", 0.1667, 0.6667, 0.2657], ["H", 0.3333, 0.0, 0.2657], ["H", 0.1667, 0.1667, 0.2657], ["H", 0.3333, 0.5, 0.2657], ["H", 0.5, 0.8333, 0.2657], ["H", 0.5, 0.3333, 0.2657], ["H", 0.6667, 0.6667, 0.2657], ["H", 0.8333, 0.0, 0.2657], ["H", 0.6667, 0.1667, 0.2657], ["H", 0.8333, 0.5, 0.2657], ["H", 0.0, 0.8333, 0.2657], ["H", 0.0, 0.3333, 0.2657], ["O", 0.1767, 0.7236, 0.7065], ["Ho", 0.1512, 0.1192, 0.8044], ["O", 0.2786, 0.5996, 0.8508], ["O", 0.6736, 0.3136, 0.6554], ["Ti", 0.6988, 0.2639, 0.8871], ["Ti", 0.2962, 0.6613, 0.8108], ["O", 0.5595, 0.6544, 0.7223], ["O", 0.1518, 0.8123, 0.9601], ["Ti", 0.6651, 0.9905, 0.6844], ["O", 0.361, 0.3208, 0.8175], ["O", 0.1352, 0.503, 0.9115], ["O", 0.9749, 0.812, 0.7041], ["Ti", 0.3267, 0.833, 0.6811], ["O", 0.643, 0.2266, 0.7828], ["Ho", 0.4885, 0.9987, 0.7857], ["O", 0.7428, 0.569, 0.7397], ["O", 0.6985, 0.3666, 0.8509], ["Ho", 0.4819, 0.9217, 0.8679], ["Ho", 0.943, 0.8159, 0.9334], ["O", 0.4868, 0.8511, 0.705], ["O", 0.3542, 0.0104, 0.7031], ["O", 0.6719, 0.161, 0.7041], ["O", 0.5108, 0.8742, 0.8213], ["Ho", 0.3934, 0.4243, 0.7068], ["O", 0.4374, 0.6258, 0.7888], ["O", 0.8154, 0.137, 0.6543], ["Ti", 0.8695, 0.0979, 0.8455], ["O", 0.0192, 0.6147, 0.8624], ["O", 0.2901, 0.5576, 0.7304], ["O", 0.587, 0.3502, 0.9059], ["O", 0.5671, 0.0855, 0.9058], ["Ti", 0.4955, 0.175, 0.6817], ["O", 0.1266, 0.521, 0.7967], ["Ho", 0.3624, 0.0463, 0.9282], ["O", 0.3342, 0.1627, 0.9626], ["O", 0.5082, 0.4896, 0.9629], ["Ti", 0.4591, 0.7275, 0.7393], ["O", 0.6075, 0.8466, 0.8955], ["O", 0.9049, 0.3337, 0.7571], ["O", 0.668, 0.8383, 0.9636], ["Ti", 0.6433, 0.4807, 0.9405], ["O", 0.5275, 0.314, 0.7079], ["Ho", 0.1391, 0.8679, 0.8657], ["O", 0.3684, 0.0719, 0.8653], ["Ti", 0.0045, 0.6777, 0.684], ["O", 0.8426, 0.1874, 0.9631], ["Ti", 0.0982, 0.5019, 0.8689], ["O", 0.0456, 0.7566, 0.7588], ["Ho", 0.8758, 0.0969, 0.7507], ["O", 0.4981, 0.9962, 0.9621], ["O", 0.061, 0.1141, 0.8531], ["O", 0.4267, 0.3848, 0.756], ["Ti", 0.1568, 0.8312, 0.7935], ["O", 0.6071, 0.9095, 0.7623], ["O", 0.0215, 0.5076, 0.9618], ["Ho", 0.7456, 0.7414, 0.6916], ["O", 0.1392, 0.3305, 0.9621], ["O", 0.5009, 0.9995, 0.6555], ["Ti", 0.6982, 0.7447, 0.8823], ["O", 0.8455, 0.6645, 0.6564], ["O", 0.2901, 0.3022, 0.8924], ["O", 0.3026, 0.7721, 0.7711], ["O", 0.332, 0.6964, 0.6554], ["O", 0.1582, 0.3289, 0.6565], ["Ho", 0.8135, 0.5952, 0.8424], ["Ho", 0.1622, 0.9839, 0.7308], ["O", 0.8532, 0.3388, 0.9092], ["O", 0.3276, 0.6767, 0.9622], ["O", 0.005, 0.5245, 0.6541], ["O", 0.6657, 0.843, 0.6563], ["O", 0.1388, 0.9954, 0.9071], ["O", 0.8729, 0.1156, 0.8045], ["O", 0.2082, 0.1838, 0.7043], ["Ho", 0.7017, 0.3449, 0.7407], ["O", 0.2662, 0.8084, 0.9057], ["Ho", 0.0977, 0.5633, 0.7472], ["O", 0.9964, 0.0074, 0.6557], ["Ho", 0.6662, 0.8153, 0.8024], ["O", 0.8222, 0.6364, 0.9641], ["O", 0.9827, 0.9834, 0.9624], ["Ho", 0.8675, 0.3462, 0.8057], ["O", 0.2751, 0.0167, 0.7794], ["Ti", 0.8372, 0.6772, 0.7702], ["O", 0.9874, 0.3344, 0.8489], ["O", 0.2512, 0.8098, 0.827], ["Ho", 0.8768, 0.3325, 0.681], ["Ho", 0.6776, 0.9992, 0.9354], ["O", 0.7819, 0.9576, 0.7076], ["O", 0.6696, 0.5986, 0.8001], ["Ti", 0.001, 0.3265, 0.9372], ["Ti", 0.1194, 0.1513, 0.8935], ["O", 0.7162, 0.1213, 0.8587], ["O", 0.667, 0.3489, 0.9637], ["O", 0.9161, 0.5126, 0.71], ["O", 0.9731, 0.1728, 0.9108], ["O", 0.9803, 0.2331, 0.7074], ["O", 0.1675, 0.8267, 0.6553], ["O", 0.708, 0.6595, 0.9178], ["O", 0.3633, 0.175, 0.6548], ["O", 0.7731, 0.8982, 0.8466], ["Ti", 0.0662, 0.1692, 0.6811], ["Ti", 0.1937, 0.6695, 0.9377], ["O", 0.0759, 0.0999, 0.7597], ["O", 0.8891, 0.5629, 0.7982], ["O", 0.5075, 0.5125, 0.6603], ["O", 0.0547, 0.8843, 0.8188], ["Ti", 0.4709, 0.4675, 0.7905], ["Ho", 0.459, 0.3208, 0.863], ["O", 0.6055, 0.585, 0.8592], ["O", 0.8991, 0.7819, 0.8787], ["O", 0.8302, 0.8436, 0.7689]]}, "definitions": "The barrier for holes is the channel's valence edge less the insulator's, and that for electrons is the insulator's conduction edge less the channel's. By our own rule, the glass's valence edge passes over one filled level for every 20 anions, which in oxides usually puts it 0.2 to 0.7 eV under the highest, and with nitrogen can put it further. Its conduction edge passes over up to as many empty levels that are spread over fewer than ten atoms.", "run_times": ["r²SCAN and HSE06 on the channel's crystal in our DFT code (8 atoms): 8 s on 16 vCPUs (Intel Xeon).", "melt, quench and vibrations of the glass with PET-MAD, 6 runs (99 atoms): 982 to 1,122 s each on 4 vCPUs (Intel Xeon).", "r²SCAN relaxation of the glass in our DFT code, 6 runs (99 atoms): 205 to 442 s each on 16 vCPUs (AMD EPYC, Intel Xeon).", "levels of the glass in our DFT code, once with HSE06 and twice with dielectric-dependent PBE0, 6 runs (99 atoms): 241 to 452 s each on 16 vCPUs (AMD EPYC).", "melt and quench of the insulator on the channel with PET-MAD, 10 runs (279 atoms): 628 to 1,791 s each on 16 vCPUs (AMD EPYC, Intel Xeon).", "r²SCAN relaxation of the stack in our DFT code, 10 runs (375 atoms): 253 to 463 s each on 16 vCPUs (AMD EPYC, Intel Xeon)."]}